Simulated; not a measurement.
{"formula": "C14H10F2N2O2", "space_group": "P2_1/c", "property": "band gap", "method": {"name": "HSE06, without phonons or spin–orbit coupling, but for the values that name the coupling", "program": "dft", "known_error": ""}, "notes": ["Coordinates of k are in the reciprocal axes of the conventional cell."], "structure": {"cell": {"a": 4.739, "b": 6.78, "c": 17.661, "beta": 92.9}, "sites": [["C", "4e", 0.0336, 0.1305, 0.4039], ["C", "4e", 0.1012, 0.704, 0.8594], ["C", "4e", 0.1242, 0.1815, 0.6934], ["C", "4e", 0.1392, 0.2117, 0.9561], ["C", "4e", 0.1792, 0.5492, 0.9072], ["C", "4e", 0.1893, 0.6481, 0.1503], ["C", "4e", 0.2697, 0.4961, 0.1988], ["H", "4e", 0.1848, 0.1986, 0.2314], ["H", "4e", 0.2179, 0.6586, 0.3632], ["H", "4e", 0.2603, 0.5838, 0.5332], ["H", "4e", 0.3555, 0.5652, 0.9481], ["H", "4e", 0.4428, 0.5177, 0.2402], ["O", "4e", 0.3871, 0.2085, 0.9817], ["N", "4e", 0.0457, 0.571, 0.5254], ["F", "4e", 0.3282, 0.6786, 0.6588]], "relaxed_in": "r²SCAN+rVV10", "starting_structure": "a measured one from the Crystallography Open Database"}, "values": {"band_gap_eV": 3.78, "gap_type": "direct", "valence_top_at": "zone-boundary point k = (0.5, 0, 0)", "conduction_bottom_at": "zone-boundary point k = (0.5, 0, 0)", "least_direct_gap_eV": 3.78, "band_gap_with_spin_orbit_eV": 3.78}, "ground_state": {"method": "r²SCAN+rVV10", "program": "dft", "energy_above_hull_meV_per_atom": 300, "band_gap_eV": 2.92, "magnetic_order": "none"}, "notes_on_the_results": {"notes": ["Spin–orbit coupling doesn't change the gap in r²SCAN on this structure, and so is taken not to change HSE06's.", "The remaining notes are on the crystal's structure and ground state.", "Its volume ends 7% smaller than in the measured structure from which it began. The calculation leaves out thermal and zero-point expansion."]}, "run_times": {"this_property": ["HSE06 single point with band energies (60 atoms, 18 k-points, bands at 6 k-points): 48 s on 32 vCPUs (Intel Xeon).", "r²SCAN single point, 2 runs (60 atoms): 10 s (16 k-points) and 16 s (72 k-points) on 16 vCPUs (Intel Xeon).", "r²SCAN single point with band energies, 2 runs (60 atoms, 16 k-points): 8 s (bands at 33 k-points) and 33 s (bands at 52 k-points) on 16 vCPUs.", "r²SCAN+SOC single point with band energies (60 atoms, 16 k-points, with a search for the band edges over many further k-points): 37 s on 16 vCPUs (Intel Xeon).", "Together these used 53 vCPU-minutes.", "Of these, the runs added for a study of the band edges with spin–orbit coupling (methods run: r²SCAN, r²SCAN+SOC) used 28 vCPU-minutes.", "A calculation may also rest on runs that weren't added for it."]}}